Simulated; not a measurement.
{"formula": "AgPdPt2O6", "space_group": "Cmmm", "property": "band gap", "method": {"name": "HSE06, without phonons or spin–orbit coupling", "program": "dft", "known_error": "In our tests HSE06 left no gap in two magnets that are measured to have one of about 1 eV or more."}, "notes": ["The calculation keeps the crystal's symmetry, so it could miss a gap that needs orbitals or charges to order, or atoms to pair.", "The remaining notes are on the crystal's structure and ground state.", "Without a U, r²SCAN can turn an insulating oxide or halide with moments into a metal.", "r²SCAN can give a metal moments that are too large, or that the real one lacks, and can choose the wrong order."], "caution": "The crystal's structure or ground state is in some doubt; see the notes after the results.", "values": {"band_gap_eV": 0.0, "sizes_of_the_largest_moments_within_atomic_spheres_μB": {"Ag": 0.44, "O": 0.24}}, "structure": {"cell": {"a": 7.227, "b": 10.328, "c": 3.122}, "sites": [["Ag", "2a", 0, 0, 0], ["Pd", "2b", 0.5, 0, 0], ["Pt", "4f", 0.25, 0.25, 0.5], ["O", "4j", 0, 0.1638, 0.5], ["O", "8p", 0.2022, 0.369, 0]], "relaxed_in": "r²SCAN", "starting_structure": "a calculated one from the Open Quantum Materials Database"}, "ground_state": {"method": "r²SCAN", "program": "dft", "energy_above_hull_meV_per_atom": 0, "band_gap_eV": 0.0, "band_gap_with_spin_orbit_eV": 0.0, "magnetic_order": "ferromagnetic", "kind_of_order_is_decided_in_this_method": false}, "notes_on_the_results": {"notes": ["It isn't counted as a half-metal in HSE06: the majority spin has a gap of 1.93 eV, but the Fermi level lies at or beyond its lower edge.", "The remaining notes are on the crystal's structure and ground state.", "The magnetic order is undecided, since the lowest states are too close to rank with confidence."]}, "run_times": {"this_property": ["HSE06 single point with band energies, 2 runs (10 atoms, 150 k-points, bands at 8 k-points, spin-polarised): 53 to 59 s each on 16 vCPUs (AMD EPYC).", "PBEsol+U single point, 2 runs (10 atoms, 45 k-points, spin-polarised): 7 to 8 s each on 4 vCPUs (AMD EPYC).", "PBEsol+U search for the lowest filling of the orbitals (10 atoms, 45 k-points, spin-polarised, light settings): 8 s on 4 vCPUs (AMD EPYC).", "Together these used 31 vCPU-minutes."]}}